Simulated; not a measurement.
{"material": "amorphous SiO₂/largely crystalline HfO₂ with an oxide layer of 75% Tc and 25% Te", "family": "dipole layers between amorphous silica and largely crystalline hafnia", "design": {"dopant": "Te", "codopant": "Tc", "share": 75}, "added_cations_1e14_per_cm2": {"Tc": 5.44, "Te": 1.81}, "method": "Learned potentials made this structure. NEP89 quenched the two films, and PET-MAD relaxed them, and then, with every mass set to 25 u, melted the middle of the stack at 5000 K, held it at 3200 K for 4.5 ps, cooled it to 1400 K in 9 ps and then to 100 K, and relaxed it. r²SCAN at 500 eV (PAW, Γ point, dipole correction) then relaxed it for up to 12 steps, towards 0.12 eV/Å. Atoms tagged 0 stayed where the potentials put them, and those tagged 2 moved as one body. The undoped stacks' and crystalline oxides' values were calculated beforehand in the DFT code, with the same PAW files. A threshold shift is the vacuum step of a blank, which is the same stack with a layer of HfO₂, less this stack's. In trials with Tc alone, no chain of bonds joined the silica to the hafnia in 8 of 11 cells. The shift of such a cell is that of two separate faces with the oxide between them, and not of a bonded gate stack.", "check_against_measurements": "This method missed its check: for six elements, differences between mean shifts were 0.32 V off, where 0.25 was allowed and predicting no change gives 0.44. That supports a large change's direction, and not its size. The other quantities are unchecked. No measured shift was compared for Tc. No measured shift was compared for Te.", "limits": "There is no silicon channel, gate metal or fixed charge, and the layer was put at the interface by hand. The potentials have no explicit long-range electrostatics. PET-MAD's energies favour large dipoles more than r²SCAN's do, so it probably exaggerates differences between layers. The slab's free faces can set its gap. The melt's height is fixed by an assumed volume for each oxide, which the added thickness mostly repeats.", "note": "This is one small glass. Its step scatters from glass to glass by 0.6 to 1.2 V, depending on the layer, so only the mean of many is a prediction. A state's shares are as the DFT code divides it among the atoms, and another division would give other shares.", "zero_of_the_shifts": "The blank only adds HfO₂ to HfO₂, which should shift nothing, yet its vacuum step lies 0.26 ± 0.05 V from that of the stack with no layer, for an unknown cause. So the zero of these shifts is unsure by about that much, and those from the blank were mostly more negative than the measured ones.", "left_out_of_the_mean_because": "the gap was under 0.2 eV", "r2SCAN": {"vacuum_step_hafnia_less_silica_eV": -2.854, "slab_gap_eV": 0.01, "highest_filled_state_shares": {"Si": 0.0, "O": 0.37, "Hf": 0.04, "Tc": 0.58, "Te": 0.01}, "lowest_empty_state_shares": {"Si": 0.03, "O": 0.79, "Hf": 0.0, "Tc": 0.01, "Te": 0.17}, "threshold_shift_V": 1.587, "largest_force_left_eV_per_angstrom": 0.717, "dopants": {"Tc": {"effective_coordination_number": 4.14, "oxygen_bond_angstrom": 1.741, "share_of_its_oxygens_on_Si": 0.19, "share_of_its_oxygens_on_Hf": 0.5}, "Te": {"effective_coordination_number": 3.51, "oxygen_bond_angstrom": 1.957, "share_of_its_oxygens_on_Si": 0.38, "share_of_its_oxygens_on_Hf": 0.5}}, "Si_O_Si_bridges": 44, "oxygens_on_one_Si": 11, "O_O_bonds": 0}, "structure_from_the_learned_potentials": {"cell_angstrom": [10.5, 10.5, 32.0], "elements": "Si O Si O O O O O O Si O O Si O O O Si O O O Si O O O Si O O O O O Si O Si Si Si Si Si Si O O O O O Si Si O O O Si O O Si O Si Si O O Si O Si O O O O Si O O O O O Si O O O O Hf O O O O Hf O O Hf O Hf Hf O O O O O Hf O Hf O Hf O Hf Hf Hf O Hf O Hf O Hf O Hf O O Hf O O Hf O Hf O O O O O O Hf Hf Hf Hf O O O O Hf O O O O O O O O O Hf O O O O Tc Tc Tc O O O O O O O O O O O Tc O O O O O O O O O O O Te O Tc Tc Te", "tags": "110101100111101110000000111110101111000111001001001010011001101110010001122221121222121211112112111212122211222112112211121112211222222211112212111111111111111111111111111111111", "positions_angstrom": [[10.473, 5.318, 12.45], [8.029, 1.729, 10.308], [9.562, 9.841, 6.628], [0.229, 8.787, 11.581], [8.583, 8.67, 6.02], [5.901, 2.588, 12.831], [1.573, 1.516, 12.074], [3.155, 3.699, 8.183], [9.185, 4.072, 5.924], [3.386, 5.456, 11.608], [1.617, 10.368, 10.029], [1.494, 7.798, 9.486], [8.003, 8.038, 9.764], [2.905, 9.26, 7.916], [3.709, 8.726, 10.406], [6.002, 3.386, 10.211], [2.455, 9.104, 9.456], [1.441, 1.63, 7.619], [7.373, 2.01, 6.103], [2.531, 6.176, 7.633], [7.741, 3.559, 6.554], [5.068, 5.57, 7.913], [2.299, 7.861, 5.693], [6.284, 1.317, 8.374], [1.022, 10.397, 11.588], [1.299, 2.99, 9.911], [0.714, 6.151, 11.294], [7.387, 0.202, 12.443], [7.236, 7.114, 10.885], [8.574, 0.166, 7.645], [7.585, 6.275, 12.228], [7.752, 3.458, 8.21], [3.494, 8.582, 12.024], [6.992, 2.473, 9.309], [5.958, 3.814, 11.792], [8.404, 0.378, 11.144], [7.122, 0.737, 7.118], [2.515, 6.272, 6.016], [0.587, 4.054, 7.639], [2.293, 9.609, 12.474], [8.097, 9.566, 10.24], [3.435, 5.616, 10.008], [2.121, 0.061, 5.715], [1.067, 1.28, 6.05], [5.514, 10.002, 19.412], [4.037, 5.784, 5.539], [10.129, 0.573, 5.716], [10.444, 3.746, 12.098], [3.575, 5.255, 8.468], [0.416, 9.106, 7.14], [9.141, 6.188, 12.702], [7.108, 8.424, 6.719], [9.927, 0.522, 11.62], [5.492, 5.781, 6.353], [1.964, 9.177, 6.59], [7.28, 4.711, 12.093], [3.199, 6.947, 12.286], [1.657, 3.068, 8.355], [7.347, 8.009, 8.279], [1.336, 3.008, 11.531], [4.003, 2.855, 18.889], [6.373, 9.893, 6.56], [2.422, 4.179, 11.998], [4.826, 4.926, 12.086], [0.327, 7.57, 10.55], [0.985, 2.749, 5.341], [1.237, 5.369, 5.468], [9.467, 7.358, 9.689], [6.233, 7.219, 6.087], [6.572, 4.59, 6.026], [0.334, 4.105, 6.038], [6.873, 7.081, 13.484], [0.757, 4.011, 22.943], [2.331, 7.986, 24.839], [0.568, 3.053, 26.654], [4.08, 6.873, 25.125], [5.825, 5.466, 24.64], [9.007, 4.062, 16.654], [6.928, 9.819, 18.619], [7.584, 0.246, 26.59], [5.797, 0.097, 22.402], [4.076, 3.057, 26.652], [0.574, 0.244, 26.596], [4.074, 1.622, 25.127], [0.728, 5.371, 13.977], [0.58, 6.87, 25.132], [9.612, 5.405, 22.505], [7.572, 3.056, 26.65], [7.592, 1.398, 23.003], [4.498, 8.611, 19.097], [4.297, 1.462, 22.889], [0.467, 1.262, 23.039], [9.322, 4.206, 26.227], [5.806, 3.34, 21.12], [3.876, 2.424, 21.108], [2.318, 0.209, 24.642], [0.275, 8.074, 20.392], [2.309, 9.088, 17.39], [9.224, 10.452, 22.55], [2.322, 4.205, 26.227], [0.625, 2.612, 21.51], [5.824, 2.737, 24.832], [8.652, 0.019, 19.322], [4.072, 5.497, 26.593], [0.57, 1.619, 25.125], [4.086, 8.305, 26.654], [7.746, 2.65, 21.335], [8.721, 9.139, 20.872], [5.825, 4.207, 26.221], [7.579, 8.306, 26.652], [5.83, 7.989, 24.83], [2.257, 5.378, 22.422], [10.307, 9.493, 19.088], [9.323, 5.466, 24.646], [2.153, 10.183, 22.497], [0.764, 5.754, 20.926], [9.333, 9.458, 26.223], [9.333, 7.987, 24.838], [4.069, 9.391, 22.65], [0.641, 6.638, 23.1], [9.424, 3.766, 21.27], [0.584, 8.302, 26.659], [7.158, 0.843, 20.657], [4.106, 7.839, 21.258], [1.832, 5.4, 19.232], [7.575, 1.622, 25.121], [5.833, 9.455, 26.222], [7.492, 4.095, 22.853], [3.891, 6.723, 22.952], [5.827, 0.213, 24.64], [7.571, 5.498, 26.599], [7.58, 6.872, 25.126], [4.076, 0.246, 26.595], [2.321, 2.734, 24.842], [9.328, 0.212, 24.635], [2.316, 5.461, 24.644], [2.246, 3.684, 20.758], [3.948, 4.024, 22.67], [4.652, 8.249, 16.246], [6.198, 6.778, 20.912], [0.574, 5.494, 26.604], [2.331, 9.455, 26.227], [7.445, 9.229, 22.886], [9.322, 2.74, 24.833], [10.109, 6.762, 16.168], [9.569, 1.263, 20.876], [9.21, 3.229, 18.086], [7.489, 7.804, 21.549], [7.47, 8.243, 14.793], [9.052, 8.699, 14.48], [9.057, 6.829, 21.036], [3.362, 6.387, 17.93], [0.203, 3.71, 18.864], [9.203, 1.492, 17.845], [2.216, 7.167, 15.562], [4.856, 9.066, 12.772], [4.739, 0.604, 20.423], [5.91, 9.103, 20.911], [0.325, 9.284, 22.334], [2.26, 8.621, 20.989], [0.99, 6.01, 15.637], [6.191, 2.528, 17.131], [3.635, 2.187, 16.178], [7.903, 3.495, 19.184], [4.904, 0.799, 10.932], [4.716, 0.278, 17.958], [0.904, 7.023, 18.814], [7.435, 7.427, 16.268], [1.472, 4.887, 16.876], [3.271, 6.084, 20.553], [2.181, 1.175, 21.17], [6.558, 9.656, 14.975], [5.474, 0.578, 12.632], [7.76, 6.664, 23.014], [3.623, 8.072, 17.54], [4.64, 1.988, 17.499], [5.735, 4.869, 22.522]]}, "structure_after_r2SCAN": {"cell_angstrom": [10.5, 10.5, 32.0], "elements": "Si O Si O O O O O O Si O O Si O O O Si O O O Si O O O Si O O O O O Si O Si Si Si Si Si Si O O O O O Si Si O O O Si O O Si O Si Si O O Si O Si O O O O Si O O O O O Si O O O O Hf O O O O Hf O O Hf O Hf Hf O O O O O Hf O Hf O Hf O Hf Hf Hf O Hf O Hf O Hf O Hf O O Hf O O Hf O Hf O O O O O O Hf Hf Hf Hf O O O O Hf O O O O O O O O O Hf O O O O Tc Tc Tc O O O O O O O O O O O Tc O O O O O O O O O O O Te O Tc Tc Te", "tags": "110101100111101110000000111110101111000111001001001010011001101110010001122221121222121211112112111212122211222112112211121112211222222211112212111111111111111111111111111111111", "positions_angstrom": [[10.455, 5.308, 12.402], [8.035, 1.739, 10.289], [9.562, 9.841, 6.628], [0.271, 8.781, 11.585], [8.583, 8.67, 6.02], [5.927, 2.573, 12.813], [1.556, 1.507, 12.09], [3.155, 3.699, 8.183], [9.185, 4.072, 5.924], [3.386, 5.436, 11.6], [1.639, 10.372, 10.032], [1.499, 7.808, 9.481], [7.994, 8.032, 9.751], [2.905, 9.26, 7.916], [3.711, 8.722, 10.403], [6.009, 3.385, 10.214], [2.465, 9.107, 9.44], [1.441, 1.63, 7.619], [7.373, 2.01, 6.103], [2.531, 6.176, 7.633], [7.741, 3.559, 6.554], [5.068, 5.57, 7.913], [2.299, 7.861, 5.693], [6.284, 1.317, 8.374], [1.025, 10.418, 11.566], [1.286, 2.983, 9.916], [0.732, 6.161, 11.291], [7.342, 0.226, 12.381], [7.224, 7.122, 10.887], [8.574, 0.166, 7.645], [7.582, 6.291, 12.226], [7.752, 3.458, 8.21], [3.494, 8.564, 12.004], [6.993, 2.48, 9.284], [5.965, 3.822, 11.779], [8.395, 0.381, 11.096], [7.122, 0.737, 7.118], [2.515, 6.272, 6.016], [0.587, 4.054, 7.639], [2.294, 9.594, 12.471], [8.088, 9.558, 10.229], [3.439, 5.613, 10.014], [2.121, 0.061, 5.715], [1.067, 1.28, 6.05], [5.517, 10.778, 19.127], [4.037, 5.784, 5.539], [10.129, 0.573, 5.716], [10.433, 3.736, 12.075], [3.575, 5.255, 8.468], [0.416, 9.106, 7.14], [9.14, 6.186, 12.686], [7.108, 8.424, 6.719], [9.916, 0.487, 11.595], [5.492, 5.781, 6.353], [1.964, 9.177, 6.59], [7.271, 4.724, 12.121], [3.215, 6.941, 12.288], [1.657, 3.068, 8.355], [7.347, 8.009, 8.279], [1.334, 3.002, 11.52], [3.448, 3.413, 18.536], [6.373, 9.893, 6.56], [2.416, 4.166, 12.007], [4.812, 4.898, 12.113], [0.334, 7.563, 10.531], [0.985, 2.749, 5.341], [1.237, 5.369, 5.468], [9.461, 7.355, 9.716], [6.233, 7.219, 6.087], [6.572, 4.59, 6.026], [0.334, 4.105, 6.038], [6.887, 7.126, 13.48], [0.348, 4.486, 22.516], [1.939, 8.437, 24.438], [0.176, 3.504, 26.253], [3.688, 7.323, 24.725], [5.434, 5.917, 24.239], [9.129, 4.554, 16.325], [6.722, 10.052, 18.24], [7.192, 0.697, 26.19], [5.322, 0.509, 22.159], [3.684, 3.508, 26.251], [0.182, 0.695, 26.196], [3.682, 2.072, 24.726], [0.736, 5.356, 13.921], [0.188, 7.321, 24.731], [9.251, 5.891, 22.084], [7.18, 3.506, 26.249], [7.131, 1.772, 22.393], [4.231, 9.328, 18.783], [3.787, 1.872, 22.563], [0.079, 1.753, 22.606], [8.93, 4.656, 25.826], [5.404, 3.858, 20.6], [3.516, 2.921, 20.791], [1.926, 0.66, 24.241], [0.095, 8.438, 19.992], [2.281, 9.39, 16.784], [8.904, 10.938, 22.132], [1.93, 4.655, 25.826], [0.222, 3.116, 21.051], [5.432, 3.188, 24.431], [8.42, 0.365, 18.772], [3.68, 5.947, 26.192], [0.178, 2.07, 24.724], [3.694, 8.756, 26.253], [7.318, 3.09, 20.784], [8.29, 9.774, 20.521], [5.433, 4.657, 25.82], [7.188, 8.756, 26.251], [5.438, 8.44, 24.43], [1.909, 5.844, 22.052], [10.042, 9.785, 18.679], [8.931, 5.916, 24.246], [1.806, 10.691, 22.08], [0.445, 6.234, 20.484], [8.941, 9.908, 25.822], [8.941, 8.438, 24.438], [3.705, 9.796, 22.33], [0.273, 7.108, 22.68], [8.976, 4.25, 20.879], [0.193, 8.753, 26.258], [6.759, 1.52, 19.559], [3.832, 8.342, 20.87], [1.73, 5.837, 18.877], [7.183, 2.072, 24.72], [5.441, 9.905, 25.821], [7.02, 4.42, 22.46], [3.525, 7.202, 22.586], [5.435, 0.664, 24.239], [7.179, 5.949, 26.198], [7.188, 7.323, 24.726], [3.684, 0.697, 26.195], [1.929, 3.184, 24.441], [8.936, 0.663, 24.235], [1.924, 5.912, 24.243], [1.916, 4.212, 20.473], [3.656, 4.468, 22.353], [4.792, 8.625, 16.1], [5.837, 7.407, 20.487], [0.182, 5.945, 26.203], [1.939, 9.906, 25.827], [7.132, 9.63, 22.607], [8.93, 3.19, 24.433], [10.388, 7.306, 15.807], [9.129, 1.729, 20.434], [9.076, 3.606, 17.688], [7.183, 8.337, 21.187], [7.544, 8.405, 14.65], [9.067, 8.87, 14.153], [8.742, 7.395, 20.629], [3.406, 6.843, 17.71], [-0.004, 3.85, 18.666], [8.927, 1.908, 17.33], [2.479, 7.222, 15.102], [4.854, 9.086, 12.757], [4.483, 1.158, 20.216], [5.706, 9.725, 20.593], [0.006, 9.768, 21.904], [1.988, 9.128, 20.604], [1.122, 6.283, 15.406], [5.643, 3.597, 16.777], [3.277, 2.558, 15.849], [7.724, 4.006, 18.657], [4.863, 0.809, 10.861], [4.754, 1.05, 17.696], [0.921, 7.51, 18.444], [7.675, 7.675, 16.163], [1.458, 5.248, 16.789], [3.05, 6.539, 20.268], [1.804, 1.678, 20.741], [6.635, 9.818, 14.84], [5.473, 0.618, 12.529], [7.398, 7.066, 22.582], [3.616, 8.523, 17.273], [4.295, 2.68, 17.176], [5.39, 5.339, 22.109]]}, "run_times": ["melt and quench of 2 cells with the learned potential PET-MAD, 64 runs (177 atoms): 2,347 to 5,969 s each on 4 vCPUs (AMD EPYC, Intel Xeon).", "r²SCAN relaxation, 125 runs (177 atoms): 145 to 1,381 s each on 16 vCPUs (AMD EPYC, Intel Xeon).", "HSE06 single point, 3 runs (177 atoms): 746 to 1,164 s each on 16 vCPUs (AMD EPYC)."]}